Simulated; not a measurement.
{"formula": "Bi3ScO6", "space_group": "R-3", "property": "orbital make-up of the electronic states", "method": {"name": "r²SCAN, with Löwdin's projections of the states", "program": "our DFT code", "known_error": "In our tests on 61 crystals, our DFT code and VASP agreed within 0.05 eV on a centre and 1 point on a share nine times in ten, but another choice of orbitals often changes a share by 10 to 60% of itself, and typically moves a centre by 0.1 eV, or by 0.3 for an early metal's d and 0.7 for a metal's p."}, "notes": ["Our DFT code projects the states on free atoms' orbitals, made orthogonal by Löwdin's method, and our own script averages over energy, so counts and shares are approximate.", "A shell's centre is the mean energy of the middle 80% of its filled states, over all its element's atoms, and its marks are the means around their 10% and 90% points. Its count includes its share of the bonds, so a formally empty shell has one too.", "What a shell has below the lowest energy that is counted, as in the 2s bands of N, O and F, is left out, so its count can be short.", "Energies are from the valence-band top, and states are counted down to −12 eV, or −17 for Bi 6s. A shell may have gaps between its marks, so its centre is a mean and needn't be a level. Weight in a distant band can pull a mark far out, and the centre too.", "The shares of the highest filled and the lowest empty state are means over any states that are degenerate with them. Those within 0.3 eV can differ, since a flatter band nearby can outweigh that state.", "The rest of the states lies in shells that aren't named, such as most elements' outer s, or in no orbital, as between the atoms. Most metals' empty p shells aren't projected on, so their neighbours' counts and shares take in part of that weight.", "The d shell of Sc is wide enough to take in part of the neighbours' states, so its weight in the filled states can be too high.", "These states are calculated without spin–orbit coupling, which would split Bi 6p.", "The remaining notes are on the crystal's structure and ground state.", "With spin–orbit coupling a gap in r²SCAN is usually too narrow, so it needn't be nearer the real one than the gap without."], "structure": {"cell": {"a": 10.219, "c": 10.647}, "sites": [["Bi", "18f", 0.0488, 0.2577, 0.2023], ["Sc", "3a", 0, 0, 0], ["Sc", "3b", 0, 0, 0.5], ["O", "18f", 0.0213, 0.1723, 0.8767], ["O", "18f", 0.0533, 0.1965, 0.3928]], "relaxed_in": "r²SCAN", "starting_structure": "a calculated one from the Alexandria database"}, "values": {"filled_shells": {"Bi 6s": {"electrons_per_atom": 1.7, "centre_eV": -8.25, "lower_mark_eV": -10.0, "upper_mark_eV": -0.7}, "Bi 6p": {"electrons_per_atom": 1.4, "centre_eV": -3.67, "lower_mark_eV": -4.8, "upper_mark_eV": -1.5}, "Sc 3d": {"electrons_per_atom": 1.2, "centre_eV": -2.97, "lower_mark_eV": -5.6, "upper_mark_eV": -0.9}, "O 2p": {"electrons_per_atom": 5.0, "centre_eV": -2.54, "lower_mark_eV": -5.0, "upper_mark_eV": -0.9}}, "shares_within_0.3_eV_of_the_valence_band_top_percent": {"O 2p": 73, "Bi 6s": 17, "Bi 6p": 6, "Sc 3d": 2, "the rest": 2}, "shares_within_0.3_eV_of_the_conduction_band_bottom_percent": {"Bi 6p": 68, "O 2p": 14, "Sc 3d": 2, "Bi 6s": 1, "the rest": 15}, "shares_of_the_highest_filled_state_percent": {"O 2p": 78, "Bi 6s": 17, "Bi 6p": 3, "the rest": 2}, "shares_of_the_lowest_empty_state_percent": {"Bi 6p": 68, "O 2p": 15, "Bi 6s": 1, "the rest": 16}}, "ground_state": {"method": "r²SCAN", "program": "our DFT code", "energy_above_hull_meV_per_atom": 59, "magnetic_order": "none"}, "notes_on_the_results": {"notes": ["The remaining notes are on the crystal's structure and ground state.", "Without spin–orbit coupling, a wide gap in r²SCAN of an oxide of Bi is typically within about 10% of the measured edge of absorption."]}, "run_times": {"this_property": ["Our DFT code, r²SCAN single point with density of states (20 atoms, 4×4×4 k-mesh, 8×8×8 k-mesh for the density of states): 21 s on 16 vCPUs (AMD EPYC)."]}}